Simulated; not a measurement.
{"formula": "Li2ZrF6", "space_group": "P-31m", "property": "relaxed structure and ground state", "method": {"name": "LDA", "program": "dft", "in_general": "The crystal is relaxed with density functional theory in a plane-wave PAW code, using LDA, the local density approximation, with spin. DFT starts from a learned potential's guess (PET-MAD or PET-OMat) where that lies near the starting structure, and from the starting structure too where the guess goes far. A few collinear magnetic orders are tried wherever a moment survives, and the relaxation keeps the starting symmetry unless such an order lowers it. All this is at 0 K, for perfectly ordered crystals, without zero-point energy, spin–orbit coupling, a Hubbard U or long-range dispersion forces.", "caveats": ["Its PAW files were made for PBE, and in tests two programs' LDA formation energies typically differed by 0.01 eV per atom, and by 0.02 in oxides."]}, "structure": {"cell": {"a": 4.851, "c": 4.56}, "sites": [["Li", "2c", "1/3", "2/3", 0], ["Zr", "1b", 0, 0, 0.5], ["F", "6k", 0.3339, 0, 0.2413]], "relaxed_in": "LDA", "starting_structure": "a measured one from the Crystallography Open Database", "before_relaxation": {"space_group": "P-31m", "cell": {"a": 4.973, "c": 4.658}, "sites": [["Li", "2c", "1/3", "2/3", 0], ["Zr", "1b", 0, 0, 0.5], ["F", "6k", 0.3276, 0, 0.245]]}}, "values": {"volume_Å3_per_atom": 10.32, "density_g_per_cm3": 3.92, "formation_energy_eV_per_atom": -3.648, "band_gap_eV": 6.91, "least_direct_gap_eV": 6.99, "magnetic_order": "none"}, "measured": ["Measured at an unlisted temperature: a = 4.973 Å and c = 4.658 Å (Brunton, Acta Crystallographica B 29, 2294, 1973; COD 2106851). The relaxed volume is 6.8% smaller. In the measured cell, the relaxed fractional coordinates put every atom within 0.04 Å of its measured place."], "notes_on_the_results": {"notes": ["Relaxed Li₂ZrF₆: space group P-31m, 9 atoms in the primitive cell, 10.32 Å³ per atom, 3.92 g/cm³", "Neighbours: Li has 6 F at 1.95 Å [LiF₆ octahedron]. Zr has 6 F at 2.00 Å [ZrF₆ octahedron]. F has 2 Li at 1.95 Å and 1 Zr at 2.00 Å. The shortest Li–Li distance is 2.80 Å and Li–Zr 3.61 Å.", "Formation energy: −3.648 eV per atom, from bcc Li (space group Im-3m), ω-Zr (space group P6/mmm; LDA puts this form 15 meV per atom lower than hcp Zr) and F₂ molecules.", "Magnetism: no moments survive from a start with parallel spins.", "Band gap (LDA): 6.91 eV, indirect, from Γ to M. The least direct gap is 6.99 eV, at a point near k = (0.44, 0, 0). Here k is in the reciprocal axes of the conventional cell."]}, "run_times": {"this_calculation": ["LDA single point, 2 runs (9 atoms): 3 s (5×5×5 k-mesh, spin-polarised) and 4 s (8×8×8 k-mesh) on 4 vCPUs (AMD EPYC).", "LDA relaxation (9 atoms, 5×5×5 k-mesh, 6 steps): 5 s on 4 vCPUs (AMD EPYC).", "LDA single point with band energies, 3 runs (9 atoms, 5×5×5 k-mesh): from 3 s (bands at 46 k-points) to 5 s (bands at 106 k-points) on 4 vCPUs (AMD EPYC), summing to 11 s.", "Together these used 92 vCPU-seconds."]}}